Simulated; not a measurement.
{"formula": "LiTa3B8", "space_group": "P6/mmm", "property": "Bader charges", "method": {"name": "r²SCAN, with Bader's analysis of the density", "program": "our DFT code", "known_error": "In our tests on over 100 crystals, our DFT code's and VASP's mean charges of an element differed by 0.01 e in the median, and by about 0.3 e at most, in perchlorates, where our DFT code's match a calculation with all the electrons."}, "notes": ["Sites are numbered by element in the order of the structure's list, and are given only where an element's atoms differ by 0.05 e or more.", "A Bader charge is not an oxidation state: in a salt it's usually smaller, and in an alloy it also counts how the atoms share the space.", "Our own script averages the atoms' charges, and gives any maximum of the density on a bond between two like atoms of a non-metal or metalloid to those atoms.", "Electrons between the atoms, as in an electride, count as an atom's unless the density has a maximum there.", "The values leave out spin–orbit coupling."], "structure": {"cell": {"a": 3.06, "c": 13.603}, "sites": [["Li", "1a", 0, 0, 0], ["Ta", "1b", 0, 0, 0.5], ["Ta", "2e", 0, 0, 0.2579], ["B", "4h", "1/3", "2/3", 0.134], ["B", "4h", "1/3", "2/3", 0.3778]], "relaxed_in": "r²SCAN", "starting_structure": "a calculated one, made by putting other elements into a structure from the Materials Project or the Crystallography Open Database and relaxing it with the learned potential PET-OMat"}, "values": {"mean_charges_e": {"Li": 0.88, "Ta": 1.56, "B": -0.7}, "charges_of_unlike_sites_e": {"Ta1": 1.52, "Ta2": 1.58, "B1": -0.62, "B2": -0.77}, "mean_basin_volumes_Å3": {"Li": 3.3, "Ta": 11.2, "B": 9.2}}, "ground_state": {"method": "r²SCAN", "program": "our DFT code", "energy_above_hull_meV_per_atom": 62, "magnetic_order": "none"}, "run_times": {"this_property": ["Our DFT code, r²SCAN single point with Bader charges (12 atoms, 1,024 k-points): 43 s on 4 vCPUs (Intel Xeon)."]}}